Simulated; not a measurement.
{"formula": "LaAgOSe", "space_group": "P4/nmm", "property": "electronic permittivity and Born charges", "method": {"name": "HSE06 perturbation theory, with the ions held, on the structure from r²SCAN", "program": "dft", "known_error": "In our tests of HSE06 on 19 crystals without moments, the electronic permittivity was typically 2% from the measured one, and at worst 35% too low."}, "notes": ["The indices and the reflectance, at normal incidence, hold well below the gap and above the vibrations, and the polarisability is by Clausius and Mossotti's relation. A single permittivity is a mean over directions, and the single index and the reflectance follow from the mean electronic permittivity. The principal indices are listed lowest first, and the birefringence is their spread.", "Tensors have x along a and y in the plane of a and b, and a Born tensor is that of the atom at its site's listed position, with a row for each direction of the field.", "The structure's stability wasn't tested in HSE06.", "The remaining notes are on the crystal's structure and ground state.", "r²SCAN puts Cu's and Ag's filled d levels too high, so such a compound's gap is typically 0.6 to 1.1 eV too narrow, and can close."], "values": {"electronic_permittivity": 6.34, "refractive_index": 2.52, "principal_refractive_indices": [2.468, 2.543, 2.543], "birefringence": 0.075, "reflectance_below_the_gap": 0.186, "electronic_polarisability_Å3_per_formula_unit": 12.3, "electronic_permittivity_tensor": [[6.46, 0, 0], [0, 6.46, 0], [0, 0, 6.09]], "born_charges_e": [{"site": "Ag", "mean": 1.04, "tensor": [[1.11, 0, 0], [0, 1.11, 0], [0, 0, 0.89]]}, {"site": "La", "mean": 4.61, "tensor": [[4.6, 0, 0], [0, 4.6, 0], [0, 0, 4.65]]}, {"site": "O", "mean": -3.27, "tensor": [[-3.15, 0, 0], [0, -3.15, 0], [0, 0, -3.51]]}, {"site": "Se", "mean": -2.38, "tensor": [[-2.56, 0, 0], [0, -2.56, 0], [0, 0, -2.02]]}]}, "structure": {"origin_choice": 2, "cell": {"a": 4.129, "c": 9.422}, "sites": [["Ag", "2a", 0.75, 0.25, 0], ["La", "2c", 0.25, 0.25, 0.3718], ["O", "2b", 0.75, 0.25, 0.5], ["Se", "2c", 0.25, 0.25, 0.8036]], "relaxed_in": "r²SCAN", "starting_structure": "a calculated one, made by putting other elements into a structure from the Materials Project or the Crystallography Open Database and relaxing it with the learned potential PET-OMat"}, "ground_state": {"method": "r²SCAN", "program": "dft", "energy_above_hull_meV_per_atom": 0, "magnetic_order": "none"}, "run_times": {"this_property": ["HSE06 single point (8 atoms, 32 k-points): 7 s on 16 vCPUs (AMD EPYC).", "HSE06 DFPT permittivity and Born charges with their ground state (8 atoms, 32 k-points, 128-point k-mesh for the field's response in a reduced basis, 864-point k-mesh for the sum of the electric susceptibility, 18-point k-mesh for the exact exchange in that response): 9.5 min on 32 vCPUs (AMD EPYC).", "Together these used 5.1 vCPU-hours."]}}